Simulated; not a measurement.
{"step": "Co(iPr-amd)* + H* → Co* + HiPr-amd*", "abbreviations": {"HiPr-amd": "N,N'-diisopropylacetamidine, C8H18N2", "iPr-amd": "N,N'-diisopropylacetamidinate, C8H17N2"}, "face": "Co(0001)", "about": "Part of a network of reactions for the thermal atomic layer deposition of Co on itself. The slab was cut from the crystal at rev-vdW-DF2's lattice (a = 2.478, c = 4.003 Å), and is 6.0 Å thick, with its lowest 50% of atoms held. It's a magnet in rev-vdW-DF2, with up to 1.7 μB on an atom, and the learned potentials that proposed its structures take no spin. In rev-vdW-DF2's tests of this slab with Cl, CO and an adatom, a finer k-mesh than the energies' moved an energy of adsorption by up to 0.02 eV (1.2%), a wider cell (where the site was the same) by 0.01 eV (0.7%), and more held layers by 0.02 eV (0.9%), where the percentages are of those energies' mean size. r²SCAN+rVV10 makes the clean slab a stronger magnet than rev-vdW-DF2 does (1.80 μB an atom against 1.67), and can stand apart on it: counted from CH₄ and H₂, it puts a C atom 0.67 eV higher, against at most 0.13 on the pure metals without spin.", "method": "Plane-wave PAW DFT in our DFT code. rev-vdW-DF2 made the structures and vibrations, from starts that learned potentials proposed, and r²SCAN+rVV10, optB88-vdW and RPBE are single points on those structures. optB88-vdW is close kin to rev-vdW-DF2, so their agreement shows little, and RPBE has no dispersion, so it binds large fragments too weakly. A star marks what is adsorbed. Each fragment is alone in its cell on a clean face, where a film that grows is crowded and rough. Energies are electronic, with no zero-point energy unless they say so. The slab is Co100, with its lowest 50 atoms held, in a cell of 1.33 nm² by 25 Å, with a dipole correction. Its k-mesh is 2×2 shifted for structures and 2×2 shifted for energies, which are extrapolated from a Gaussian smearing of 0.2 eV. Each energy had a search for lower electronic states. rev-vdW-DF2's also tested for a magnet, and the other methods have spin only where it found one. Wavenumbers are with the slab held still, so by the reduced mass the stretch of a bond to one of its atoms is too low, by up to about half where that atom is much the lighter. Reactants and products are each at their lowest found, and apart, from runs that aren't among those timed here. Atoms count as bonded within 1.22 times the sum of their covalent radii plus 0.1 Å, and hollows of different stacking aren't told apart.", "search": "The learned potential PET-MAD began 64 scans, and refined the lowest. Another learned potential climbed from 32 copies of the lowest tops. DFT tried 2 of the lowest paths, and a lower one may exist. Moves between sites and conformers are taken to be faster than the step. One calculator jumped between all these structures, which is the likely cause of any warning on its trajectory's energy.", "known_errors": ["Against 15 barriers of small molecules on Ru, Rh, Ir and NiAl, derived from measurements (three are those of functionals that match molecular beams, one of them RPBE), the mean absolute error was 0.41 eV (46% of the mean size) in rev-vdW-DF2, 0.50 (55%) in r²SCAN+rVV10, 0.35 (39%) in optB88-vdW and 0.16 (18%) in RPBE. On average rev-vdW-DF2 put the 7 from the gas 0.56 eV (77%) too low, the 5 splittings on the surface 0.29 eV (31%) too low and the 3 recombinations 0.28 eV (22%) too high. In rev-vdW-DF2, 29 differences between them of over 0.2 eV (0.87 on average) were 58% off, and 86% had the right sign. So rev-vdW-DF2 missed our pass mark (0.2 eV and 25%, with differences under 50% off and 85% right in sign). RPBE met it. Trends between faces are barely tested. No measured case had a halogen, a precursor or a large ligand, or was on Mo or a silicide.", "In all 26 whole reactions that were checked against tabulated enthalpies (of metal halides, carbonyls and RuO₄), all four methods put the way from the gaseous precursor to the film too far uphill, by a mean 1.6 to 1.9 eV a molecule (47% to 57% of the mean size). Their spread doesn't show this error, and how it's shared among the steps is unknown.", "A random 162 steps were searched again on PET-MAD alone, about three times as hard and from another seed. In rev-vdW-DF2 its top was over 0.1 eV lower (about 14% of a typical barrier) in 24, and that much higher in 11. Only 10 of the lower ones were converged saddles that lead to the products, and those were at most 0.5 eV lower.", "As a test of the program alone, VASP made r²SCAN+rVV10 single points on the same structures for 1099 steps of smaller fragments without spin. Its barriers differed from our DFT code's by a mean 0.004 eV (0.6% of their mean size), and by at most 0.03."], "outcome": "The top is a saddle that was converged on DFT's forces, with a negative curvature along its mode. DFT relaxations from its two sides gave the structures before and after it. Those could stop at 0.05 eV/Å, so either may be a shelf and no true minimum. It's the highest point of a path of several stages, not all of which DFT followed.", "top_above_the_reactants_eV": {"rev-vdW-DF2": 1.57, "r²SCAN+rVV10": 1.82, "optB88-vdW": 1.65, "RPBE": 1.81, "range": "0.25 eV, 15% of their mean size (0.25 eV without RPBE)"}, "reaction_energy_eV": {"rev-vdW-DF2": 0.46, "r²SCAN+rVV10": 0.77, "optB88-vdW": 0.5, "RPBE": 0.72, "range": "0.31 eV, 51% of their mean size (0.31 eV without RPBE)", "signs": "agree"}, "rates": {"about": "By transition-state theory, at kT/h over the highest in free energy of the top and the two sides, with no tunnelling, diffusion or count of equivalent paths. Where two fragments meet, a constant is per site, and is to be multiplied by both coverages. The adsorbate's atoms vibrate harmonically on a rigid slab, with imaginary modes and those under 50 cm⁻¹ raised to that, which understates the entropy of what is loosely bound.", "°C": [200, 300, 400], "forward": {"rev-vdW-DF2_zero_point_change_to_the_top_eV": -0.11, "rev-vdW-DF2_prefactor_over_the_top_at_300_°C_per_s": "7.9e+12", "log10_rate_constant_per_s": {"rev-vdW-DF2": [-2.7, 0.1, 2.1], "r²SCAN+rVV10": [-5.4, -2.1, 0.2], "optB88-vdW": [-3.6, -0.6, 1.4], "RPBE": [-5.3, -2.0, 0.3], "range": [2.7, 2.2, 1.9], "range_without_RPBE": [2.7, 2.2, 1.9]}}, "backward": {"rev-vdW-DF2_zero_point_change_to_the_top_eV": -0.25, "rev-vdW-DF2_prefactor_over_the_top_at_300_°C_per_s": "2.2e+13", "log10_rate_constant_per_s": {"rev-vdW-DF2": [4.1, 5.8, 7.0], "r²SCAN+rVV10": [4.6, 6.2, 7.4], "optB88-vdW": [3.6, 5.4, 6.7], "RPBE": [4.2, 5.9, 7.1], "range": [1.0, 0.8, 0.7], "range_without_RPBE": [1.0, 0.8, 0.7]}}}, "in_rev-vdW-DF2": {"apart": {"Co(iPr-amd)*": "Co to 3 Co; N to 2 Co", "H*": "H to 3 Co", "Co*": "Co to 3 Co", "HiPr-amd*": "C to 1 Co; N to 2 Co; N to 1 Co"}, "along_the_path": {"before": {"eV_against_the_top_on_the_structures_mesh": -1.25, "parting_Co1–N7_Å": 1.97, "forming_N7–H29_Å": 3.18, "bonded": "Co to 4 Co; N to 2 Co; H to 3 Co"}, "top": {"eV_against_the_top_on_the_structures_mesh": 0.0, "parting_Co1–N7_Å": 1.96, "forming_N7–H29_Å": 1.44, "bonded": "Co to 4 Co; C to 1 Co; N to 2 Co; H to 1 Co"}, "after": {"eV_against_the_top_on_the_structures_mesh": -0.76, "parting_Co1–N7_Å": 2.08, "forming_N7–H29_Å": 1.03, "bonded": "Co to 3 Co; C to 1 Co; N to 2 Co"}}, "at_the_top": {"bonds_to_the_slab_Å": {"Co1–Co(s)": [2.19, 2.29, 2.67, 2.7], "C6–Co(s)": [2.16], "N18–Co(s)": [1.99, 1.99], "H29–Co(s)": [1.74]}, "own_bonds_Å": {"C2–C6": 1.52, "Co1–N7": 1.96, "C6–N7": 1.44, "N7–C8": 1.49, "C8–C10": 1.53, "C8–C14": 1.53, "C6–N18": 1.44, "N18–C19": 1.51, "C19–C21": 1.53, "C19–C25": 1.52, "Co1–H29": 1.79}, "bader_charge_e": -0.3, "bader_charges_e": {"Co1": 0.34, "C2": 0.02, "C6": 0.55, "N7": -0.96, "C8": 0.33, "C10": 0.0, "C14": 0.0, "N18": -1.01, "C19": 0.31, "C21": 0.01, "C25": 0.02}, "work_function_eV": {"clean": 5.22, "with_it": 3.94}, "d_band_centre_of_the_bonded_atoms_when_clean_eV": -1.39, "moment_of_the_cell_μB": {"clean": 165.6, "with_it": 165.77}, "largest_move_of_a_slab_atom_Å": 0.17, "wavenumbers_cm-1": "1196i 63 70 77 88 97 103 111 140 154 178 199 212 219 232 233 256 263 288 297 312 332 361 386 400 427 479 519 592 605 671 755 766 851 881 887 900 916 919 928 960 981 1015 1080 1091 1100 1102 1133 1140 1153 1176 1232 1282 1295 1332 1338 1339 1347 1358 1363 1411 1414 1419 1422 1424 1433 1439 1442 1443 1449 2667 2884 2891 2912 2923 2925 2926 2976 2984 2988 2991 2992 3002 3011 3014 3016 3030", "structure_Å": "Co1 0.00 0.00 1.74; C2 -4.13 -0.68 2.98; H3 -4.22 -1.78 2.98; H4 -5.05 -0.26 2.57; H5 -4.04 -0.36 4.04; C6 -2.94 -0.20 2.16; N7 -1.64 -0.61 2.62; C8 -1.48 -1.56 3.74; H9 -2.20 -1.26 4.53; C10 -1.73 -3.03 3.38; H11 -2.71 -3.19 2.90; H12 -1.69 -3.65 4.28; H13 -0.96 -3.39 2.68; C14 -0.06 -1.39 4.28; H15 0.13 -2.08 5.11; H16 0.11 -0.36 4.64; H17 0.68 -1.62 3.49; N18 -3.00 1.15 1.67; C19 -3.02 2.29 2.65; H20 -2.87 3.20 2.01; C21 -4.36 2.49 3.36; H22 -5.20 2.42 2.64; H23 -4.52 1.75 4.16; H24 -4.38 3.49 3.81; C25 -1.86 2.28 3.64; H26 -0.89 2.24 3.12; H27 -1.93 1.43 4.34; H28 -1.89 3.21 4.24; H29 -1.19 -1.30 1.45; Co(s) 1.91 -0.86 0.09; Co(s) 0.71 1.31 0.00; Co(s) -0.56 -0.98 -0.14; Co(s) -1.75 1.26 0.13; Co(s) -3.05 -0.92 0.13; Co(s) -4.21 1.25 0.10"}}, "notes": ["Whatever has over nine atoms other than H is in a wider cell than the rest. Each energy is taken against its own cell's clean slab."], "doubts": ["Some of these results are doubtful; see the notes after them."], "notes_on_the_results": {"doubts": ["The top changes the cell's moment by +0.2 μB in rev-vdW-DF2, but by +2.6 in r²SCAN+rVV10, so their magnetic states may differ."]}, "run_times": ["a search for a fragment's poses with the learned potential PET-MAD (128 atoms): 1,479 s on 16 vCPUs (Intel Xeon).", "a search for a step's saddles with the learned potential PET-MAD (129 atoms): 5,418 s on 16 vCPUs (AMD EPYC).", "rev-vdW-DF2 search for a saddle and its ends in our DFT code, with the learned potential PET-MAD choosing the steps (129 atoms): 4,391 s on 16 vCPUs (AMD EPYC).", "rev-vdW-DF2 relaxation of a slab in our DFT code (100 atoms): 225 s on 16 vCPUs (AMD EPYC).", "rev-vdW-DF2 single point on a slab in our DFT code, with a search for lower electronic states, 3 runs (100 to 129 atoms): 295 to 685 s each on 16 vCPUs (Intel Xeon).", "r²SCAN+rVV10 single point on a slab in our DFT code, with a search for lower electronic states, 2 runs (100 to 129 atoms): 600 to 836 s each on 16 vCPUs (Intel Xeon).", "optB88-vdW single point on a slab in our DFT code, with a search for lower electronic states, 2 runs (100 to 129 atoms): 289 to 625 s each on 16 vCPUs (AMD EPYC, Intel Xeon).", "RPBE single point on a slab in our DFT code, with a search for lower electronic states, 2 runs (100 to 129 atoms): 297 to 391 s each on 16 vCPUs (AMD EPYC).", "searches for saddles and their ends with a learned potential, and not DFT (129 atoms): 31 s on one shared H100.", "rev-vdW-DF2 force constants of an adsorbate by finite differences in our DFT code, 5 runs (129 atoms): 2,024 to 3,569 s each on 16 vCPUs (AMD EPYC, Intel Xeon)."]}